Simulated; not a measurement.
{"series": "on bare Cu(111): a precursor of Al dissociates at its bond to Me", "what_changes": "the rest of the precursor", "about": "These values are gathered from the members' own records, and the series may have further members that aren't given here. A pair of members is compared in the methods that have both. The methods disagree on it if two put it in opposite orders, each by more than any stated margin, and it's otherwise too close to tell if one is within that margin. Signs are counted likewise. A percentage is null where the mean size is within the margin. Agreement between methods doesn't show that they're right.", "quantities": [{"quantity": "the barrier from the lowest earlier minimum on the surface to the saddle, in eV", "methods_and_checks": ["Plane-wave PAW DFT on slabs in the DFT code, with no zero-point terms. A learned potential proposed the structures, r²SCAN+rVV10 converged them, and any other method is a single point on those. This sort of step missed our check against measurements. Against 10 barriers from the gas to the dissociation of H₂, CH₄ and NH₃ on elemental metals, derived from experiments, r²SCAN+rVV10 was off by 0.34 eV on average (55% of their mean size), and too low in 9. Of 24 differences over 0.3 eV between those cases, r²SCAN+rVV10 had the right sign in 24, and was off by 0.26 eV (35%) on average. Most of the references are for a rigid face, where ours relaxes. That of H₂ on Ru is on the way in from the gas, where ours is a later saddle. No precursor was checked. RPBE has no dispersion term, so can put a state that dispersion binds, as it does a large adsorbed molecule, far too high. The methods' agreement is therefore also counted without it."], "members": [{"member": "AlMe₂(OiPr) monomer", "r²SCAN+rVV10": 0.32, "rev-vdW-DF2": 0.4, "RPBE": 0.48}, {"member": "AlMe₃ monomer", "r²SCAN+rVV10": 0.17, "rev-vdW-DF2": 0.17, "RPBE": 0.17}], "agreement": {"margin": 0.03, "all methods but RPBE": {"on_each_member's_sign": {"agree": 2, "disagree": 0}, "on_each_pair's_order": {"agree": 1, "disagree": 0}}, "all methods": {"on_each_member's_sign": {"agree": 2, "disagree": 0}, "on_each_pair's_order": {"agree": 1, "disagree": 0}}, "rev-vdW-DF2 against r²SCAN+rVV10": {"on_each_member's_sign": {"agree": 2, "disagree": 0}, "on_each_pair's_order": {"agree": 1, "disagree": 0}, "mean_difference": 0.04, "mean_absolute_difference_as_percent_of_the_mean_size": 16.3, "mean_absolute_difference_in_changes_between_members_as_percent_of_their_mean_size": 53.3}, "RPBE against r²SCAN+rVV10": {"on_each_member's_sign": {"agree": 2, "disagree": 0}, "on_each_pair's_order": {"agree": 1, "disagree": 0}, "mean_difference": 0.08, "mean_absolute_difference_as_percent_of_the_mean_size": 32.7, "mean_absolute_difference_in_changes_between_members_as_percent_of_their_mean_size": 106.7}}}, {"quantity": "the largest rise on the whole way from the reactants to the products, any desorption included, in eV", "methods_and_checks": ["Plane-wave PAW DFT on slabs in the DFT code, with no zero-point terms. A learned potential proposed the structures, r²SCAN+rVV10 converged them, and any other method is a single point on those. This sort of step missed our check against measurements. Against 10 barriers from the gas to the dissociation of H₂, CH₄ and NH₃ on elemental metals, derived from experiments, r²SCAN+rVV10 was off by 0.34 eV on average (55% of their mean size), and too low in 9. Of 24 differences over 0.3 eV between those cases, r²SCAN+rVV10 had the right sign in 24, and was off by 0.26 eV (35%) on average. Most of the references are for a rigid face, where ours relaxes. That of H₂ on Ru is on the way in from the gas, where ours is a later saddle. No precursor was checked. RPBE has no dispersion term, so can put a state that dispersion binds, as it does a large adsorbed molecule, far too high. The methods' agreement is therefore also counted without it."], "members": [{"member": "AlMe₂(OiPr) monomer", "r²SCAN+rVV10": 0.32, "rev-vdW-DF2": 0.4, "RPBE": 0.83}, {"member": "AlMe₃ monomer", "r²SCAN+rVV10": 0.17, "rev-vdW-DF2": 0.17, "RPBE": 0.54}], "agreement": {"margin": 0.03, "all methods but RPBE": {"on_each_member's_sign": {"agree": 2, "disagree": 0}, "on_each_pair's_order": {"agree": 1, "disagree": 0}}, "all methods": {"on_each_member's_sign": {"agree": 2, "disagree": 0}, "on_each_pair's_order": {"agree": 1, "disagree": 0}}, "rev-vdW-DF2 against r²SCAN+rVV10": {"on_each_member's_sign": {"agree": 2, "disagree": 0}, "on_each_pair's_order": {"agree": 1, "disagree": 0}, "mean_difference": 0.04, "mean_absolute_difference_as_percent_of_the_mean_size": 16.3, "mean_absolute_difference_in_changes_between_members_as_percent_of_their_mean_size": 53.3}, "RPBE against r²SCAN+rVV10": {"on_each_member's_sign": {"agree": 2, "disagree": 0}, "on_each_pair's_order": {"agree": 1, "disagree": 0}, "mean_difference": 0.44, "mean_absolute_difference_as_percent_of_the_mean_size": 179.6, "mean_absolute_difference_in_changes_between_members_as_percent_of_their_mean_size": 93.3}}}, {"quantity": "the saddle's energy from the gas, in eV", "methods_and_checks": ["Plane-wave PAW DFT on slabs in the DFT code, with no zero-point terms. A learned potential proposed the structures, r²SCAN+rVV10 converged them, and any other method is a single point on those. This sort of step missed our check against measurements. Against 10 barriers from the gas to the dissociation of H₂, CH₄ and NH₃ on elemental metals, derived from experiments, r²SCAN+rVV10 was off by 0.34 eV on average (55% of their mean size), and too low in 9. Of 24 differences over 0.3 eV between those cases, r²SCAN+rVV10 had the right sign in 24, and was off by 0.26 eV (35%) on average. Most of the references are for a rigid face, where ours relaxes. That of H₂ on Ru is on the way in from the gas, where ours is a later saddle. No precursor was checked. RPBE has no dispersion term, so can put a state that dispersion binds, as it does a large adsorbed molecule, far too high. The methods' agreement is therefore also counted without it."], "members": [{"member": "AlMe₂(OiPr) monomer", "r²SCAN+rVV10": -1.24, "rev-vdW-DF2": -0.74, "RPBE": 0.83}, {"member": "AlMe₃ monomer", "r²SCAN+rVV10": -0.93, "rev-vdW-DF2": -0.57, "RPBE": 0.54}], "agreement": {"margin": 0.03, "all methods but RPBE": {"on_each_member's_sign": {"agree": 2, "disagree": 0}, "on_each_pair's_order": {"agree": 1, "disagree": 0}}, "all methods": {"on_each_member's_sign": {"agree": 0, "disagree": 2}, "on_each_pair's_order": {"agree": 0, "disagree": 1}}, "rev-vdW-DF2 against r²SCAN+rVV10": {"on_each_member's_sign": {"agree": 2, "disagree": 0}, "on_each_pair's_order": {"agree": 1, "disagree": 0}, "mean_difference": 0.43, "mean_absolute_difference_as_percent_of_the_mean_size": 39.6, "mean_absolute_difference_in_changes_between_members_as_percent_of_their_mean_size": 45.2}, "RPBE against r²SCAN+rVV10": {"on_each_member's_sign": {"agree": 0, "disagree": 2}, "on_each_pair's_order": {"agree": 0, "disagree": 1}, "mean_difference": 1.77, "mean_absolute_difference_as_percent_of_the_mean_size": 163.1, "mean_absolute_difference_in_changes_between_members_as_percent_of_their_mean_size": 193.5}}}, {"quantity": "the adsorption energy, in eV", "methods_and_checks": ["Plane-wave PAW DFT on slabs in the DFT code, with no zero-point terms. A learned potential proposed the structures, r²SCAN+rVV10 converged them, and any other method is a single point on those. This sort of step missed our check against measurements. Against 10 barriers from the gas to the dissociation of H₂, CH₄ and NH₃ on elemental metals, derived from experiments, r²SCAN+rVV10 was off by 0.34 eV on average (55% of their mean size), and too low in 9. Of 24 differences over 0.3 eV between those cases, r²SCAN+rVV10 had the right sign in 24, and was off by 0.26 eV (35%) on average. Most of the references are for a rigid face, where ours relaxes. That of H₂ on Ru is on the way in from the gas, where ours is a later saddle. No precursor was checked. RPBE has no dispersion term, so can put a state that dispersion binds, as it does a large adsorbed molecule, far too high. The methods' agreement is therefore also counted without it."], "members": [{"member": "AlMe₂(OiPr) monomer", "r²SCAN+rVV10": -1.56, "rev-vdW-DF2": -1.14, "RPBE": 0.36}, {"member": "AlMe₃ monomer", "r²SCAN+rVV10": -1.1, "rev-vdW-DF2": -0.74, "RPBE": 0.38}], "agreement": {"margin": 0.03, "all methods but RPBE": {"on_each_member's_sign": {"agree": 2, "disagree": 0}, "on_each_pair's_order": {"agree": 1, "disagree": 0}}, "all methods": {"on_each_member's_sign": {"agree": 0, "disagree": 2}, "on_each_pair's_order": {"agree": 0, "disagree": 0, "too_close_to_tell": 1}}, "rev-vdW-DF2 against r²SCAN+rVV10": {"on_each_member's_sign": {"agree": 2, "disagree": 0}, "on_each_pair's_order": {"agree": 1, "disagree": 0}, "mean_difference": 0.39, "mean_absolute_difference_as_percent_of_the_mean_size": 29.3, "mean_absolute_difference_in_changes_between_members_as_percent_of_their_mean_size": 13.0}, "RPBE against r²SCAN+rVV10": {"on_each_member's_sign": {"agree": 0, "disagree": 2}, "on_each_pair's_order": {"agree": 0, "disagree": 0, "too_close_to_tell": 1}, "mean_difference": 1.7, "mean_absolute_difference_as_percent_of_the_mean_size": 127.8, "mean_absolute_difference_in_changes_between_members_as_percent_of_their_mean_size": 95.7}}}, {"quantity": "the reaction energy, in eV", "methods_and_checks": ["Plane-wave PAW DFT on slabs in the DFT code, with no zero-point terms. A learned potential proposed the structures, r²SCAN+rVV10 converged them, and any other method is a single point on those. This sort of step missed our check against measurements. Against 10 barriers from the gas to the dissociation of H₂, CH₄ and NH₃ on elemental metals, derived from experiments, r²SCAN+rVV10 was off by 0.34 eV on average (55% of their mean size), and too low in 9. Of 24 differences over 0.3 eV between those cases, r²SCAN+rVV10 had the right sign in 24, and was off by 0.26 eV (35%) on average. Most of the references are for a rigid face, where ours relaxes. That of H₂ on Ru is on the way in from the gas, where ours is a later saddle. No precursor was checked. RPBE has no dispersion term, so can put a state that dispersion binds, as it does a large adsorbed molecule, far too high. The methods' agreement is therefore also counted without it."], "members": [{"member": "AlMe₂(OiPr) monomer", "r²SCAN+rVV10": -1.48, "rev-vdW-DF2": -0.96, "RPBE": 0.6}, {"member": "AlMe₃ monomer", "r²SCAN+rVV10": -1.12, "rev-vdW-DF2": -0.71, "RPBE": 0.42}], "agreement": {"margin": 0.03, "all methods but RPBE": {"on_each_member's_sign": {"agree": 2, "disagree": 0}, "on_each_pair's_order": {"agree": 1, "disagree": 0}}, "all methods": {"on_each_member's_sign": {"agree": 0, "disagree": 2}, "on_each_pair's_order": {"agree": 0, "disagree": 1}}, "rev-vdW-DF2 against r²SCAN+rVV10": {"on_each_member's_sign": {"agree": 2, "disagree": 0}, "on_each_pair's_order": {"agree": 1, "disagree": 0}, "mean_difference": 0.465, "mean_absolute_difference_as_percent_of_the_mean_size": 35.8, "mean_absolute_difference_in_changes_between_members_as_percent_of_their_mean_size": 30.6}, "RPBE against r²SCAN+rVV10": {"on_each_member's_sign": {"agree": 0, "disagree": 2}, "on_each_pair's_order": {"agree": 0, "disagree": 1}, "mean_difference": 1.81, "mean_absolute_difference_as_percent_of_the_mean_size": 139.2, "mean_absolute_difference_in_changes_between_members_as_percent_of_their_mean_size": 150.0}}}]}